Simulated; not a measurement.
{"formula": "Nb6PdSn", "space_group": "Cmmm", "property": "orbital make-up of the electronic states", "method": {"name": "r²SCAN, with Löwdin's projections of the states", "program": "our DFT code", "known_error": "In our tests on 61 crystals, our DFT code and VASP agreed within 0.05 eV on a centre and 1 point on a share nine times in ten, but another choice of orbitals often changes a share by 10 to 60% of itself, and typically moves a centre by 0.1 eV, or by 0.3 for an early metal's d and 0.7 for a metal's p."}, "notes": ["Our DFT code projects the states on free atoms' orbitals, made orthogonal by Löwdin's method, and our own script averages over energy, so counts and shares are approximate.", "A shell's centre is the mean energy of the middle 80% of its filled states, over all its element's atoms, and its marks are the means around their 10% and 90% points. Its count includes its share of the bonds, so a formally empty shell has one too.", "Energies are from the Fermi level, and states are counted down to −12 eV, or −17 for Nb 4d, Sn 5s and Sn 5p. A shell may have gaps between its marks, so its centre is a mean and needn't be a level. Weight in a distant band can pull a mark far out, and the centre too.", "Densities of states are of both spins, and are converged to about 5%, except beside narrow peaks and in dips. Those at the Fermi level are averaged over about 0.1 eV, so beside a steep edge they take in its tail.", "The rest of the states lies in shells that aren't named, such as most elements' outer s, or in no orbital, as between the atoms. Most metals' empty p shells aren't projected on, so their neighbours' counts and shares take in part of that weight.", "These states are calculated without spin–orbit coupling, which would split Sn 5p."], "structure": {"cell": {"a": 7.162, "b": 8.928, "c": 4.477}, "sites": [["Nb", "4e", 0.25, 0.25, 0], ["Nb", "4h", 0.2345, 0, 0.5], ["Nb", "4j", 0, 0.2566, 0.5], ["Pd", "2a", 0, 0, 0], ["Sn", "2b", 0.5, 0, 0]], "relaxed_in": "r²SCAN", "starting_structure": "a calculated one from the Alexandria database"}, "values": {"filled_shells": {"Nb 4d": {"electrons_per_atom": 4.3, "centre_eV": -1.98, "lower_mark_eV": -4.2, "upper_mark_eV": -0.5}, "Pd 4d": {"electrons_per_atom": 9.1, "centre_eV": -3.76, "lower_mark_eV": -4.5, "upper_mark_eV": -1.7}, "Sn 5s": {"electrons_per_atom": 1.2, "centre_eV": -8.56, "lower_mark_eV": -9.1, "upper_mark_eV": -5.1}, "Sn 5p": {"electrons_per_atom": 2.9, "centre_eV": -3.37, "lower_mark_eV": -5.1, "upper_mark_eV": -1.1}}, "states_at_the_fermi_level_per_eV_per_atom": 0.87, "mean_states_per_eV_per_atom_in_ranges_from_the_fermi_level": {"−1.5 to 0 eV": 1.07, "−0.3 to 0 eV": 0.83, "0 to 0.3 eV": 0.81, "0 to 1.5 eV": 0.74}, "shares_at_the_fermi_level_percent": {"Nb 4d": 79, "Pd 4d": 7, "Sn 5p": 3, "the rest": 11}, "states_at_the_fermi_level_per_eV_per_atom_of_its_element": {"Nb 4d": 0.91, "Pd 4d": 0.51, "Sn 5s": 0.025, "Sn 5p": 0.19}}, "ground_state": {"method": "r²SCAN", "program": "our DFT code", "energy_above_hull_meV_per_atom": 69, "magnetic_order": "none"}, "notes_on_the_results": {"notes": ["Within 1.5 eV of the Fermi level the density of states, per eV and atom and averaged over about 0.1 eV, is highest (1.27) at −1.30 eV. It stays above half of that from −2.53 to +0.78 eV, which reaches beyond those 1.5 eV. Within 1.5 eV of the Fermi level it is lowest (0.60) at +0.85 eV."]}, "run_times": {"this_property": ["Our DFT code, r²SCAN single point with density of states (8 atoms, 392 k-points, 2,160-point k-mesh for the density of states): 24 s on 16 vCPUs (AMD EPYC)."]}}